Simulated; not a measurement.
{"formula": "SrCa2Te3", "space_group": "Immm", "property": "refractive index and optical absorption", "method": {"name": "r²SCAN+rVV10 by independent particles, moved to HSE06's gap, without excitons, local fields, phonons or spin–orbit coupling", "program": "dft", "known_error": "In our tests on 54 crystals with direct gaps over 1.2 eV, it missed the refractive index measured below the gap by 3% on average, while Abbe numbers were about a quarter too high, and absorption near the edge was often only half the measured."}, "notes": ["If p, d or f levels of Te form a band edge, spin–orbit coupling mixes them, which can brighten a weak or forbidden transition, though not one that parity forbids.", "The onsets share the error of HSE06's gap. In our tests on 150 semiconductors to which it gave 1 to 4 eV, HSE06 missed the measured gap by 0.3 eV on average, and was up to about 1 eV too narrow in ionic ones.", "Coordinates of k are in the reciprocal axes of the conventional cell.", "The remaining notes are on the crystal's structure and ground state.", "The gap in r²SCAN+rVV10 is typically 20 to 30% too narrow, by our tests.", "With spin–orbit coupling a gap in r²SCAN+rVV10 is usually too narrow, so it needn't be nearer the real one than the gap without."], "caution": "Some of these results are doubtful; see the notes after them.", "structure": {"cell": {"a": 4.561, "b": 6.472, "c": 13.688}, "sites": [["Sr", "2a", 0, 0, 0], ["Ca", "4i", 0, 0, 0.3345], ["Te", "2d", 0.5, 0, 0.5], ["Te", "4j", 0.5, 0, 0.1738]], "relaxed_in": "r²SCAN+rVV10", "starting_structure": "a calculated one from the Alexandria database"}, "values": {"refractive_index_at_long_wavelengths": 2.39, "electronic_permittivity": 5.72, "refractive_index_at_589_nm": 2.57, "refractive_index_at_589_nm_by_polarisation": {"along a": 2.57, "along b": 2.56, "along c": 2.57}, "birefringence_at_long_wavelengths": 0.002, "birefringence_at_589_nm": 0.003, "abbe_number": null, "onset_of_direct_absorption_at_1_per_μm_eV": 3.3, "onset_above_band_gap_eV": 0.97, "onset_of_direct_absorption_at_10_per_μm_eV": 3.45, "direct_absorption_at_589_nm_per_μm": 0, "efficiency_of_an_ideal_solar_cell_0.5_μm_thick_by_direct_absorption_percent": 1.5}, "ground_state": {"method": "r²SCAN+rVV10", "program": "dft", "energy_above_hull_meV_per_atom": 11, "magnetic_order": "none"}, "notes_on_the_results": {"notes": ["Every transition is moved up by 0.42 eV, which makes the least direct gap 3.06 eV, as in HSE06. The band gap in HSE06 is 2.33 eV, and without phonons nothing is absorbed between the two.", "The transition across r²SCAN+rVV10's least direct gap, at a point near k = (0, 0.04, 0.78), is forbidden or nearly so: its Kane energy 2|p|²/m is under 0.01 eV. The first transition at that point whose mean Kane energy is 1 eV or more lies 0.48 eV higher.", "The polarisations' onsets lie close together: their spread, from where one reaches 1 per μm to where all do, is 0.02 eV.", "Up to 10 eV, the mean ε₂, smoothed, has a peak of 9.7 at 5.9 eV.", "The mean index rises by 0.1538 from 656 to 486 nm, for an Abbe number of 10.2, which doesn't count, since with phonons the crystal would absorb some of that light across its indirect gap.", "Sunlight (AM1.5G) offers 8.5 mA/cm² above the band gap of 2.33 eV, of which a film 500 nm thick on a mirror, with no reflection at its front, absorbs 0.9 by direct transitions. With only the radiative loss of a perfect absorber with that gap, a film's efficiency would be 1.5%. With so indirect a gap a real film also absorbs with a phonon's help, as silicon does, and could be far more efficient.", "Spin–orbit coupling, which is left out, narrows the least direct gap by 0.25 eV, and may move the onsets by as much. A solar cell's efficiency could be far from this one."]}, "run_times": {"this_property": ["HSE06 single point with band energies (6 atoms, 48 k-points, bands at 2 k-points): 14 s on 16 vCPUs (AMD EPYC).", "r²SCAN+rVV10 single point with independent-particle optics, 2 runs (6 atoms, 72 k-points): 22 s (1 k-point for the optics, 30 empty bands) and 2.0 min (51 empty bands) on 4 vCPUs (AMD EPYC).", "Together these used 13 vCPU-minutes."]}}